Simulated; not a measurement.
{"formula": "La3Mg4Ni4", "space_group": "Immm", "property": "relaxed structure and formation energy", "method": {"name": "r²SCAN", "program": "dft", "known_error": "On alloys and other crystals with few anions or none in our tests, it missed measured formation enthalpies by 0.05 eV per atom and volumes by 1.5% on average. Its competing phases and elements may have used any of our builds. Put on one zero, their energies agreed within 0.13 meV per atom in nine of ten, but about one magnetic run in fifty ended in another state."}, "notes": ["A learned potential took the relaxation's first steps, and DFT finished it. No distortion of lower symmetry was looked for, except any that an order of spins or orbitals brings, so the crystal may be unstable against one.", "The hull is built from a list of measured and predicted phases of these elements, in the same method. Most of those were relaxed by a learned potential and then loosely by DFT, which in a few left the potential's cell as it was.", "In our tests the cohesive energies of 22 transition metals missed by 0.4 eV per atom on average, and a compound carries its elements' errors in proportion.", "The states at the Fermi level are averaged over about 0.1 eV.", "A label such as La1 counts that element's sites, in the structure's order.", "The formation energy is relative to double hcp La, hcp Mg and ferromagnetic fcc Ni.", "Our list of phases has no other structure of this formula, so none was compared."], "values": {"formation_energy_eV_per_atom": -0.174, "energy_above_hull_meV_per_atom": 53, "cohesive_energy_eV_per_atom": 3.56, "band_gap_eV": 0.0, "states_at_fermi_level_per_eV_per_atom": 0.56, "unenhanced_sommerfeld_coefficient_mJ_per_K2_per_mol_of_atoms": 1.33, "density_g_per_cm3": 5.38, "volume_Å3_per_atom": 21.02, "magnetic_order": "none", "dimensions_of_bonding": 3, "is_polar": false, "nearest_neighbours_Å": {"Mg–Ni": 2.63, "La–Ni": 2.84}, "neighbours": {"La1": "4 Ni at 2.95 Å, 8 Mg at 3.59 Å and 2 La at 3.79 Å [2 more Ni at 3.68 Å]", "La2": "6 Ni (2 at 2.84 and 4 at 3.12 Å), 6 Mg (4 at 3.34 and 2 at 3.49 Å) and 3 La (1 at 3.36 and 2 at 3.79 Å)", "Mg": "4 Ni (2 at 2.63, 1 at 2.76 and 1 at 2.81 Å), 3 Mg (1 at 3.02 and 2 at 3.07 Å) and 5 La (2 at 3.34, 1 at 3.49 and 2 at 3.59 Å)", "Ni1": "2 Mg at 2.76 Å and 6 La (2 at 2.95 and 4 at 3.12 Å)", "Ni2": "6 Mg (4 at 2.63 and 2 at 2.81 Å) and 2 La at 2.84 Å"}, "shortest_distances_of_other_pairs_Å": {"Ni–Ni": 3.63}, "lowest_mixture_of_other_formulas": [{"formula": "LaMg2Ni", "space_group": "Cmcm", "share_of_atoms": 0.7, "formation_energy_eV_per_atom": -0.208, "structure_is_from": "the Materials Project"}, {"formula": "La7Ni16", "space_group": "I-42m", "share_of_atoms": 0.232, "formation_energy_eV_per_atom": -0.278, "structure_is_from": "the Materials Project"}, {"formula": "La2MgNi2", "space_group": "P4/mbm", "share_of_atoms": 0.067, "formation_energy_eV_per_atom": -0.248, "structure_is_from": "the Materials Project"}], "energy_above_that_mixture_meV_per_atom": 53}, "structure": {"cell": {"a": 3.793, "b": 8.156, "c": 14.947}, "sites": [["La", "2a", 0, 0, 0], ["La", "4j", 0.5, 0, 0.3876], ["Mg", "8l", 0, 0.315, 0.3226], ["Ni", "4h", 0, 0.2224, 0.5], ["Ni", "4i", 0, 0, 0.2462]], "relaxed_in": "r²SCAN", "before_relaxation": {"source": "a calculated one from the Alexandria database", "space_group": "Immm", "cell": {"a": 3.876, "b": 8.116, "c": 14.852}, "sites": [["La", "2a", 0, 0, 0], ["La", "4j", 0.5, 0, 0.3867], ["Mg", "8l", 0, 0.3139, 0.3236], ["Ni", "4h", 0, 0.214, 0.5], ["Ni", "4i", 0, 0, 0.2429]]}}, "notes_on_the_results": {"notes": ["The relaxed crystal is itself among the listed phases, one from Alexandria.", "No lower state came from starting with parallel or opposed spins."]}, "run_times": {"relaxation_and_ground_state": ["The learned potential PET-OMat, first guess at the structure, which DFT may not use (11 atoms): 10 s on 4 vCPUs (AMD EPYC).", "r²SCAN single point, 9 runs (11 atoms): from 16 s (135 k-points, light settings) to 41 s (400 k-points) on 4 vCPUs (AMD EPYC), summing to 3.8 min.", "r²SCAN single point, 4 runs (spin-polarised, light settings): from 13 s (11 atoms, 135 k-points) to 21 s (22 atoms, 96 k-points) on 16 vCPUs (AMD EPYC), summing to 66 s.", "r²SCAN relaxation (11 atoms, 192 k-points, 7 steps): 20 s on 16 vCPUs (AMD EPYC).", "r²SCAN single point with band energies (11 atoms, 225 k-points, bands at 193 k-points): 15 s on 16 vCPUs (AMD EPYC).", "Together these used 43 vCPU-minutes."]}}